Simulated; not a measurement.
{"formula": "CaLa3Al2", "space_group": "Pmc2_1", "property": "Bader charges", "method": {"name": "r²SCAN, with Bader's analysis of the density", "program": "our DFT code", "known_error": "In our tests on over 100 crystals, our DFT code's and VASP's mean charges of an element differed by 0.01 e in the median, and by about 0.3 e at most, in perchlorates, where our DFT code's match a calculation with all the electrons."}, "notes": ["Sites are numbered by element in the order of the structure's list, and are given only where an element's atoms differ by 0.05 e or more.", "A Bader charge is not an oxidation state: in a salt it's usually smaller, and in an alloy it also counts how the atoms share the space.", "Our own script averages the atoms' charges, and gives any maximum of the density on a bond between two like atoms of a non-metal or metalloid to those atoms.", "Electrons between the atoms, as in an electride, count as an atom's unless the density has a maximum there."], "caution": "The crystal's structure or ground state is in some doubt; see the notes after the results.", "structure": {"cell": {"a": 5.427, "b": 9.698, "c": 6.973}, "sites": [["Ca", "2a", 0, 0.026, 0], ["La", "2a", 0, 0.3294, 0.2839], ["La", "2b", 0.5, 0.1677, 0.7317], ["La", "2b", 0.5, 0.4646, 0.0153], ["Al", "2a", 0, 0.3402, 0.7743], ["Al", "2b", 0.5, 0.1569, 0.2419]], "relaxed_in": "r²SCAN", "starting_structure": "a calculated one from the Alexandria database"}, "values": {"mean_charges_e": {"Ca": 1.18, "La": 0.86, "Al": -1.88}, "charges_of_unlike_sites_e": {"La1": 0.88, "La2": 0.89, "La3": 0.8, "Al1": -1.83, "Al2": -1.93}, "mean_basin_volumes_Å3": {"Ca": 17.1, "La": 28.7, "Al": 40.1}}, "ground_state": {"method": "r²SCAN", "program": "our DFT code", "energy_above_hull_meV_per_atom": 30, "magnetic_order": "ferromagnetic", "kind_of_order_is_decided_in_this_method": false}, "notes_on_the_results": {"notes": ["The remaining notes are on the crystal's structure and ground state.", "The magnetic order is undecided, since the lowest states are too close to rank with confidence. DFT often gives a metal weak moments that the real one lacks, so this one's may not be real."]}, "run_times": {"this_property": ["Our DFT code, r²SCAN single point with Bader charges (12 atoms, 315 k-points, spin-polarised): 96 s on 16 vCPUs (AMD EPYC)."]}}